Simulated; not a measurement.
{"formula": "Mn5Ga2Al", "space_group": "I4/mmm", "property": "relaxed structure and formation energy", "method": {"name": "r²SCAN", "program": "dft", "known_error": "On magnetic metals in our tests, it missed measured formation enthalpies by 0.08 eV per atom and volumes by 2% on average. Its competing phases and elements may have used one too. Put on one zero, their energies agreed within 0.13 meV per atom in nine of ten, but about one magnetic run in fifty ended in another state."}, "notes": ["A learned potential took the relaxation's first steps, and DFT finished it. No distortion of lower symmetry was looked for, except any that an order of spins or orbitals brings, so the crystal may be unstable against one.", "The hull is built from a list of measured and predicted phases of these elements, in the same method. Most of those were relaxed by a learned potential and then loosely by DFT, which in a few left the potential's cell as it was.", "In our tests the cohesive energies of 22 transition metals missed by 0.4 eV per atom on average, and a compound carries its elements' errors in proportion.", "The states at the Fermi level are averaged over about 0.1 eV.", "A label such as Mn1 counts that element's sites, in the structure's order.", "Our list of phases has no other structure of this formula, so none was compared.", "r²SCAN can give a metal moments that are too large, or that the real one lacks, and can choose the wrong order.", "r²SCAN's large moments on Mn made several metals' volumes over 5% too large in our tests."], "structure": {"cell": {"a": 3.949, "c": 14.4}, "sites": [["Mn", "2a", 0, 0, 0], ["Mn", "8g", 0, 0.5, 0.1267], ["Ga", "4e", 0, 0, 0.2493], ["Al", "2b", 0, 0, 0.5]], "relaxed_in": "r²SCAN", "before_relaxation": {"source": "a calculated one from the Alexandria database", "space_group": "I4/mmm", "cell": {"a": 3.831, "c": 13.877}, "sites": [["Mn", "2a", 0, 0, 0], ["Mn", "8g", 0, 0.5, 0.1211], ["Ga", "4e", 0, 0, 0.2492], ["Al", "2b", 0, 0, 0.5]]}}, "values": {"formation_energy_eV_per_atom": -0.199, "energy_above_hull_meV_per_atom": 29, "cohesive_energy_eV_per_atom": 3.38, "band_gap_eV": 0.0, "states_at_fermi_level_per_eV_per_atom": 0.49, "unenhanced_sommerfeld_coefficient_mJ_per_K2_per_mol_of_atoms": 1.15, "density_g_per_cm3": 6.52, "volume_Å3_per_atom": 14.03, "magnetic_order": "antiferromagnetic", "kind_of_order_is_decided_in_this_method": true, "net_moment_μB_per_formula_unit": 0.0, "dimensions_of_bonding": 3, "is_polar": false, "nearest_neighbours_Å": {"Mn–Ga": 2.65, "Mn–Al": 2.69, "Mn–Mn": 2.69}, "neighbours": {"Mn1": "8 Mn at 2.69 Å and 4 Al at 2.79 Å [cuboctahedron]", "Mn2": "4 Ga (2 at 2.65 and 2 at 2.66 Å), 6 Mn (2 at 2.69 and 4 at 2.79 Å) and 2 Al at 2.69 Å [cuboctahedron]", "Ga": "8 Mn (4 at 2.65 and 4 at 2.66 Å) and 4 Ga at 2.79 Å [cuboctahedron]", "Al": "12 Mn (8 at 2.69 and 4 at 2.79 Å) [cuboctahedron]"}, "shortest_distances_of_other_pairs_Å": {"Ga–Al": 3.61, "Al–Al": 3.95}, "lowest_mixture_of_other_formulas": [{"formula": "Mn3Ga", "space_group": "I4/mmm", "share_of_atoms": 0.5, "formation_energy_eV_per_atom": -0.172, "structure_is_from": "the Materials Project"}, {"formula": "Mn2GaAl", "space_group": "Pmmm", "share_of_atoms": 0.5, "formation_energy_eV_per_atom": -0.284, "structure_is_by_analogy": true}], "energy_above_that_mixture_meV_per_atom": 29}, "notes_on_the_results": {"notes": ["The formation energy is relative to antiferromagnetic δ-Mn (lower in r²SCAN than its usual form), α-Ga and fcc Al."]}, "run_times": {"relaxation_and_ground_state": ["The learned potential PET-OMat, first guess at the structure, which DFT may not use (8 atoms): 8 s on 4 vCPUs (Intel Xeon).", "r²SCAN single point, 14 runs (spin-polarised): from 6 s (8 atoms, 100 k-points) to 43 s (16 atoms, 200 k-points, light settings) on 4 vCPUs, summing to 3.9 min.", "r²SCAN single point, 9 runs (spin-polarised): from 4 s (8 atoms, 400 k-points, light settings) to 14 s (8 atoms, 800 k-points) on 16 vCPUs, summing to 67 s.", "r²SCAN single point (16 atoms, 200 k-points, spin-polarised, light settings): 3 s on one H100 GPU.", "r²SCAN relaxation, 3 runs (8 atoms, spin-polarised): from 11 s (400 k-points, 2 steps) to 27 s (400 k-points, 9 steps) on 4 vCPUs, summing to 64 s.", "r²SCAN relaxation, 2 runs (spin-polarised): 18 s (16 atoms, 196 k-points, 8 steps) and 20 s (8 atoms, 400 k-points, 6 steps) on 16 vCPUs (AMD EPYC).", "r²SCAN relaxation (8 atoms, 400 k-points, spin-polarised, 9 steps): 77 s on 16 vCPUs (AMD EPYC).", "r²SCAN single point with band energies (16 atoms, 392 k-points, bands at 111 k-points, spin-polarised): 17 s on 16 vCPUs (AMD EPYC).", "Together these used 73 vCPU-minutes and 3 s of an H100."]}}